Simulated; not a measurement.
{"formula": "Sr3Fe2O4Cl2", "space_group": "I4/mmm", "property": "electric field gradients and quadrupole couplings", "method": {"name": "r²SCAN+U (U = 2.5 eV on Fe)", "program": "dft", "known_error": "In our tests on 74 crystals, none a known magnet or with a U, 83 quadrupole couplings lay typically 10% from the measured ones, but small ones can be far off, and in four salts with nearly degenerate d orbitals Fe's Mössbauer splittings were mostly 1.6 to 3 times too large."}, "notes": ["The gradients are for atoms at rest. Vzz is the tensor's principal value of largest size. A coupling is the size of eQVzz/h, for the isotope's tabulated quadrupole moment Q (Stone, IAEA, INDC(NDS)-0833, 2021). A site's number counts its element's sites in the structure's order.", "The gradients are those of the magnetic state, whose order, uneven filling of the orbitals or slight distortion can give a site a gradient or an asymmetry that the structure's symmetry forbids. Where it makes a site's atoms differ, the largest is given. An NQR line leaves out the hyperfine field of that order, which would split it.", "The remaining notes are on the crystal's structure and ground state.", "In our tests on oxides, the gap in r²SCAN with a U missed measured ones by 0.5 eV on average, and was about as often too wide as too narrow.", "r²SCAN+U can choose the wrong magnetic order, or give one to a crystal that really has none."], "caution": "Some of these results are doubtful; see the notes after them.", "values": {"sites": {"Sr1": {"Vzz_1e21_V_per_m2": -3.43, "asymmetry": 0.0, "isotope": "87Sr", "quadrupole_coupling_size_MHz": 25.3, "highest_NQR_line_MHz": 4.21}, "Sr2": {"Vzz_1e21_V_per_m2": -0.68, "asymmetry": 0.0, "isotope": "87Sr", "quadrupole_coupling_size_MHz": 4.98, "highest_NQR_line_MHz": 0.83}, "Fe": {"Vzz_1e21_V_per_m2": 1.15, "asymmetry": 0.0}, "O": {"Vzz_1e21_V_per_m2": -4.34, "asymmetry": 0.88, "isotope": "17O", "quadrupole_coupling_size_MHz": 2.69, "highest_NQR_line_MHz": 0.725}, "Cl": {"Vzz_1e21_V_per_m2": -0.136, "asymmetry": 0.0, "Vzz_axis": "along c (along its bonds to Fe and Sr)", "isotope": "35Cl", "quadrupole_coupling_size_MHz": 0.269, "highest_NQR_line_MHz": 0.135}}}, "structure": {"cell": {"a": 4.023, "c": 22.652}, "sites": [["Sr", "2a", 0, 0, 0], ["Sr", "4e", 0, 0, 0.1516], ["Fe", "4e", 0, 0, 0.4265], ["O", "8g", 0, 0.5, 0.0774], ["Cl", "4e", 0, 0, 0.2955]], "relaxed_in": "r²SCAN+U (U = 2.5 eV on Fe)", "starting_structure": "a calculated one from the Materials Project"}, "ground_state": {"method": "r²SCAN+U", "program": "dft", "energy_above_hull_meV_per_atom": 41, "magnetic_order": "antiferromagnetic"}, "notes_on_the_results": {"notes": ["By Löwdin's projections, Cl's p orbital along the axis of Vzz holds 1.83 electrons, and the two across it 1.82 each on average. These counts move charge from anions to cations, so they compare only between sites with like neighbours, and to about 0.03 electron. In our tests an imbalance of under 0.2 electron followed the gradient poorly.", "Where the asymmetry is near 1, Vzz's sign and axis say little.", "The remaining notes are on the crystal's structure and ground state.", "The lowest calculated mixture of competing phases rests on the fitted energy of Fe, with which that metal's compounds are usually off by 0.1 eV for each of its atoms, and seldom by over 0.3. Alloys and other metal-rich compounds of Fe are left out in r²SCAN+U, and one of them might lower the mixture.", "The electrons with a U may settle in several states, and this is the lowest that a search found in this cell."]}, "run_times": {"this_property": ["r²SCAN+U single point with electric field gradients (22 atoms, 100 k-points, spin-polarised): 34 s on 16 vCPUs (AMD EPYC).", "r²SCAN+U single point (22 atoms, 100 k-points, spin-polarised): 45 s on 16 vCPUs (AMD EPYC).", "Together these used 21 vCPU-minutes."]}}